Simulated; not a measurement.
{"formula": "K5Te3", "space_group": "I4/m", "property": "infrared spectrum", "method": {"name": "r²SCAN+rVV10, from the harmonic vibrations at Γ and the Born charges, with the response to a field in r²SCAN", "program": "dft", "known_error": "In our tests of r²SCAN on 200 measured infrared and Raman lines of 41 crystals, half of the frequencies were within 1.6% and nine in ten within 7%, soft ones worst, but no intensity was compared with a measurement."}, "notes": ["By symmetry, the optical modes are 7Ag + 7Bg + 5Eg, seen in Raman spectra alone; 4Au + 7Eu, seen in infrared spectra alone; and 3Bu, seen in neither.", "Only a few kinds of bond are examined in naming a mode's motion, so it may also stretch others.", "The lines are at their harmonic, transverse frequencies. Stability away from Γ wasn't calculated. Intensities are areas, averaged over directions and for a mole of the formula as it's written. A relative one has the largest as 100, and is null where symmetry forbids the line. Brackets give the direction of the field that is absorbed. Only the main shares of the kinetic energy are given.", "The values leave out spin–orbit coupling."], "caution": "The crystal's structure or ground state is in some doubt; see the notes after the results.", "values": {"infrared_active_lines": 11, "strongest_line_cm-1": 94, "its_intensity_km_per_mol": 148, "total_intensity_km_per_mol": 641, "highest_polar_longitudinal_frequency_cm-1": 159, "lines": [{"frequency_cm-1": 44, "symmetry": "Au (∥ c)", "relative_intensity": 0, "raman_active": false, "kinetic_energy": "Te 94%", "motion": "shifts Te₂ groups"}, {"frequency_cm-1": 45, "symmetry": "Eg", "relative_intensity": null, "raman_active": true, "kinetic_energy": "Te 96%", "motion": "turns Te₂ groups"}, {"frequency_cm-1": 50, "symmetry": "Eu (⊥ c)", "relative_intensity": 1, "raman_active": false, "kinetic_energy": "Te 75%, K 25%"}, {"frequency_cm-1": 53, "symmetry": "Eg", "relative_intensity": null, "raman_active": true, "kinetic_energy": "Te 77%, K 23%"}, {"frequency_cm-1": 53, "symmetry": "Ag", "relative_intensity": null, "raman_active": true, "kinetic_energy": "Te 99%"}, {"frequency_cm-1": 60, "symmetry": "Bg", "relative_intensity": null, "raman_active": true, "kinetic_energy": "Te 90%"}, {"frequency_cm-1": 62, "symmetry": "Bu", "relative_intensity": null, "raman_active": false, "kinetic_energy": "Te 89%"}, {"frequency_cm-1": 68, "symmetry": "Eu (⊥ c)", "relative_intensity": 12, "raman_active": false, "kinetic_energy": "Te 89%"}, {"frequency_cm-1": 73, "symmetry": "Ag", "relative_intensity": null, "raman_active": true, "kinetic_energy": "K 100%"}, {"frequency_cm-1": 74, "symmetry": "Eg", "relative_intensity": null, "raman_active": true, "kinetic_energy": "K 88%"}, {"frequency_cm-1": 80, "symmetry": "Au (∥ c)", "relative_intensity": 63, "raman_active": false, "kinetic_energy": "K 86%"}, {"frequency_cm-1": 83, "symmetry": "Bg", "relative_intensity": null, "raman_active": true, "kinetic_energy": "Te 87%"}, {"frequency_cm-1": 85, "symmetry": "Bu", "relative_intensity": null, "raman_active": false, "kinetic_energy": "K 100%"}, {"frequency_cm-1": 89, "symmetry": "Ag", "relative_intensity": null, "raman_active": true, "kinetic_energy": "Te 73%, K 27%"}, {"frequency_cm-1": 91, "symmetry": "Bg", "relative_intensity": null, "raman_active": true, "kinetic_energy": "K 94%"}, {"frequency_cm-1": 92, "symmetry": "Ag", "relative_intensity": null, "raman_active": true, "kinetic_energy": "K 97%"}, {"frequency_cm-1": 94, "symmetry": "Eu (⊥ c)", "relative_intensity": 100, "raman_active": false, "kinetic_energy": "K 88%"}, {"frequency_cm-1": 97, "symmetry": "Au (∥ c)", "relative_intensity": 80, "raman_active": false, "kinetic_energy": "K 75%, Te 25%"}, {"frequency_cm-1": 99, "symmetry": "Bg", "relative_intensity": null, "raman_active": true, "kinetic_energy": "K 92%"}, {"frequency_cm-1": 99, "symmetry": "Bu", "relative_intensity": null, "raman_active": false, "kinetic_energy": "K 89%"}, {"frequency_cm-1": 103, "symmetry": "Eg", "relative_intensity": null, "raman_active": true, "kinetic_energy": "K 97%"}, {"frequency_cm-1": 104, "symmetry": "Eu (⊥ c)", "relative_intensity": 61, "raman_active": false, "kinetic_energy": "K 87%"}, {"frequency_cm-1": 109, "symmetry": "Ag", "relative_intensity": null, "raman_active": true, "kinetic_energy": "K 77%, Te 23%"}, {"frequency_cm-1": 109, "symmetry": "Bg", "relative_intensity": null, "raman_active": true, "kinetic_energy": "K 97%"}, {"frequency_cm-1": 110, "symmetry": "Eu (⊥ c)", "relative_intensity": 39, "raman_active": false, "kinetic_energy": "K 78%, Te 22%"}, {"frequency_cm-1": 114, "symmetry": "Au (∥ c)", "relative_intensity": 0, "raman_active": false, "kinetic_energy": "K 100%"}, {"frequency_cm-1": 122, "symmetry": "Eg", "relative_intensity": null, "raman_active": true, "kinetic_energy": "K 88%"}, {"frequency_cm-1": 122, "symmetry": "Eu (⊥ c)", "relative_intensity": 52, "raman_active": false, "kinetic_energy": "K 89%"}, {"frequency_cm-1": 127, "symmetry": "Bg", "relative_intensity": null, "raman_active": true, "kinetic_energy": "K 99%"}, {"frequency_cm-1": 147, "symmetry": "Ag", "relative_intensity": null, "raman_active": true, "kinetic_energy": "K 96%"}, {"frequency_cm-1": 152, "symmetry": "Eu (⊥ c)", "relative_intensity": 25, "raman_active": false, "kinetic_energy": "K 89%"}, {"frequency_cm-1": 166, "symmetry": "Ag", "relative_intensity": null, "raman_active": true, "kinetic_energy": "Te 98%", "motion": "stretches Te–Te"}, {"frequency_cm-1": 182, "symmetry": "Bg", "relative_intensity": null, "raman_active": true, "kinetic_energy": "K 95%"}]}, "structure": {"cell": {"a": 13.618, "c": 6.384}, "sites": [["K", "4d", 0, 0.5, 0.25], ["K", "8h", 0.088, 0.2191, 0], ["K", "8h", 0.2749, 0.4094, 0], ["Te", "4e", 0, 0, 0.2797], ["Te", "8h", 0.1558, 0.6561, 0]], "relaxed_in": "r²SCAN+rVV10", "starting_structure": "a measured one from the Crystallography Open Database"}, "ground_state": {"method": "r²SCAN+rVV10", "program": "dft", "energy_above_hull_meV_per_atom": 0, "magnetic_order": "none"}, "notes_on_the_results": {"notes": ["The Born charges, as means over directions and each element's atoms, are 1.05 for K and −1.75 for Te. A line's dipole needn't follow from the mean Born charges, since their principal values run from −2.10 to −1.00 for Te.", "The remaining notes are on the crystal's structure and ground state.", "In r²SCAN+rVV10, a gap as narrow as this crystal's is often half the real one, or less."]}, "run_times": {"this_property": ["r²SCAN+rVV10 finite-difference Γ-point phonons with their ground state (16 atoms, 81 k-points): 4.6 min on 16 vCPUs (AMD EPYC).", "r²SCAN DFPT permittivity and Born charges with their ground state (16 atoms, 81 k-points, further k-points of its own for the field's response): 7.7 min on 4 vCPUs (AMD EPYC 9R45).", "Together these used 1.7 vCPU-hours."]}}